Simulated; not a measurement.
{"formula": "CsRbCeF6", "space_group": "P-31c", "property": "band gap", "method": {"name": "HSE06, without phonons or spin–orbit coupling, but for the values that name the coupling", "program": "dft", "known_error": "In our three tests on gaps that end in an empty f level, HSE06 without spin–orbit coupling lay 0 to 1.1 eV above the measured optical gap."}, "notes": ["The change that spin–orbit coupling makes to the gap is from HSE06 made self-consistent with it."], "structure": {"cell": {"a": 6.956, "c": 10.594}, "sites": [["Cs", "2b", 0, 0, 0], ["Rb", "2c", "1/3", "2/3", 0.25], ["Ce", "2d", "2/3", "1/3", 0.25], ["F", "12i", 0.0674, 0.4065, 0.6404]], "relaxed_in": "r²SCAN", "starting_structure": "a calculated one from the Alexandria database"}, "values": {"band_gap_eV": 5.49, "gap_type": "direct", "valence_top_at": "Γ", "conduction_bottom_at": "Γ", "least_direct_gap_eV": 5.49, "band_gap_with_spin_orbit_eV": 5.27, "least_direct_gap_with_spin_orbit_eV": 5.27}, "ground_state": {"method": "r²SCAN", "program": "dft", "energy_above_hull_meV_per_atom": 58, "band_gap_eV": 3.54, "magnetic_order": "none"}, "notes_on_the_results": {"notes": ["The conduction bands are as low at M, to within 0.01 eV."]}, "run_times": {"this_property": ["HSE06 single point with band energies, 2 runs (18 atoms, bands at 2 k-points): 45 s (18 k-points) and 66 s (12 k-points) on 16 vCPUs.", "r²SCAN+SOC single point with band energies (18 atoms, 18 k-points, with a search for the band edges over many further k-points): 11 s on 16 vCPUs (Intel Xeon).", "HSE06+SOC single point (18 atoms, 12 k-points): 4.5 min on 16 vCPUs (Intel Xeon).", "Together these used 1.7 vCPU-hours."]}}